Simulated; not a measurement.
{"formula": "SrPd5Bi2", "space_group": "Immm", "property": "relaxed structure and formation energy", "method": {"name": "r²SCAN", "program": "dft", "known_error": "On compounds other than oxides and halides in our tests, it missed measured formation enthalpies by 0.06 eV per atom and volumes by 1.6% on average. Its competing phases and elements may have used any of our builds. Put on one zero, their energies agreed within 0.13 meV per atom in nine of ten, but about one magnetic run in fifty ended in another state."}, "notes": ["A learned potential took the relaxation's first steps, and DFT finished it. No distortion of lower symmetry was looked for, except any that an order of spins or orbitals brings, so the crystal may be unstable against one.", "The values with spin–orbit coupling rest on a further run, with no atom moved. All the others leave it out. In our tests on four compounds of Pb, formation energies lay 0.12 eV per atom below measured enthalpies on average without the coupling, and 0.03 below with it.", "The hull is built from a list of measured and predicted phases of these elements, in the same method. Most of those were relaxed by a learned potential and then loosely by DFT, which in a few left the potential's cell as it was.", "In our tests the cohesive energies of 22 transition metals missed by 0.4 eV per atom on average, and a compound carries its elements' errors in proportion.", "Without spin–orbit coupling, which lowers free atoms of Tl, Pb, Bi and Po, the cohesive energy is too high.", "The states at the Fermi level are averaged over about 0.1 eV.", "A label such as Pd1 counts that element's sites, in the structure's order.", "The formation energy is relative to fcc Sr (ferromagnetic in r²SCAN, unlike the real metal; the moments lower that metal by about 8 meV per Sr atom), fcc Pd (ferromagnetic in r²SCAN, unlike the real metal; the moments lower that metal by about 10 meV per Pd atom) and rhombohedral Bi.", "Our list of phases has no other structure of this formula, so none was compared."], "structure": {"cell": {"a": 4.23, "b": 7.084, "c": 11.426}, "sites": [["Sr", "2a", 0, 0, 0], ["Pd", "2d", 0.5, 0, 0.5], ["Pd", "8l", 0, 0.1939, 0.3778], ["Bi", "4j", 0.5, 0, 0.2623]], "relaxed_in": "r²SCAN", "before_relaxation": {"source": "a calculated one from the Alexandria database", "space_group": "Immm", "cell": {"a": 4.295, "b": 6.808, "c": 12.016}, "sites": [["Sr", "2a", 0, 0, 0], ["Pd", "2d", 0.5, 0, 0.5], ["Pd", "8l", 0, 0.2039, 0.3819], ["Bi", "4j", 0.5, 0, 0.2708]]}}, "values": {"formation_energy_eV_per_atom": -0.393, "energy_above_hull_meV_per_atom": 70, "cohesive_energy_eV_per_atom": 3.75, "band_gap_eV": 0.0, "states_at_fermi_level_per_eV_per_atom": 0.47, "unenhanced_sommerfeld_coefficient_mJ_per_K2_per_mol_of_atoms": 1.1, "density_g_per_cm3": 10.06, "volume_Å3_per_atom": 21.4, "magnetic_order": "none", "formation_energy_with_spin_orbit_eV_per_atom": -0.357, "band_gap_with_spin_orbit_eV": 0.0, "states_at_fermi_level_with_spin_orbit_per_eV_per_atom": 0.49, "dimensions_of_bonding": 3, "is_polar": false, "nearest_neighbours_Å": {"Pd–Bi": 2.69, "Sr–Pd": 3.34}, "neighbours": {"Sr": "10 Pd (8 at 3.34 and 2 at 3.54 Å) and 4 Bi at 3.67 Å", "Pd1": "2 Bi at 2.72 Å, 8 Pd at 2.88 Å and 2 Sr at 3.54 Å", "Pd2": "3 Bi (1 at 2.69 and 2 at 2.85 Å), 4 Pd (1 at 2.75, 1 at 2.79 and 2 at 2.88 Å) and 2 Sr at 3.34 Å", "Bi": "7 Pd (2 at 2.69, 1 at 2.72 and 4 at 2.85 Å) and 2 Sr at 3.67 Å"}, "lowest_mixture_of_other_formulas": [{"formula": "Pd5Bi2", "space_group": "C2/m", "share_of_atoms": 0.35, "formation_energy_eV_per_atom": -0.256, "structure_is_from": "the Materials Project"}, {"formula": "Sr2Pd9Bi3", "space_group": "Cmcm", "share_of_atoms": 0.35, "formation_energy_eV_per_atom": -0.481, "structure_is_from": "Alexandria"}, {"formula": "SrPd2Bi", "space_group": "Pna2_1", "share_of_atoms": 0.3, "formation_energy_eV_per_atom": -0.682, "structure_is_by_analogy": true}], "energy_above_that_mixture_meV_per_atom": 70}, "notes_on_the_results": {"notes": ["No lower state came from starting with parallel spins."]}, "run_times": {"relaxation_and_ground_state": ["The learned potential PET-MAD, first guess at the structure, which DFT may not use (8 atoms): 10 s on 4 vCPUs (Intel Xeon).", "r²SCAN single point, 5 runs (8 atoms): from 9 s (189 k-points, light settings) to 16 s (189 k-points, spin-polarised, light settings) on 4 vCPUs (AMD EPYC), summing to 65 s.", "r²SCAN relaxation (8 atoms, 240 k-points, 6 steps): 11 s on 16 vCPUs (AMD EPYC).", "r²SCAN single point with band energies (8 atoms, 288 k-points, bands at 233 k-points): 13 s on 16 vCPUs (AMD EPYC).", "r²SCAN single point with density of states (8 atoms, 128 k-points, 1,024-point k-mesh for the density of states): 12 s on 16 vCPUs (AMD EPYC).", "r²SCAN+SOC single point with density of states (8 atoms, 128 k-points, 1,024-point k-mesh for the density of states): 29 s on 16 vCPUs (AMD EPYC).", "Together these used 22 vCPU-minutes."]}}